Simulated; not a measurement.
{"formula": "Y6Mg23Sn", "space_group": "Fm-3m", "property": "relaxed structure and formation energy", "method": {"name": "r²SCAN", "program": "dft", "known_error": "On alloys and other crystals with few anions or none in our tests, it missed measured formation enthalpies by 0.05 eV per atom and volumes by 1.5% on average. Its competing phases and elements may have used any of our builds. Put on one zero, their energies agreed within 0.13 meV per atom in nine of ten, but about one magnetic run in fifty ended in another state."}, "notes": ["A learned potential took the relaxation's first steps, and DFT finished it. No distortion of lower symmetry was looked for, except any that an order of spins or orbitals brings, so the crystal may be unstable against one.", "The values with spin–orbit coupling rest on a further run, with no atom moved. All the others leave it out.", "The hull is built from a list of measured and predicted phases of these elements, in the same method. Most of those were relaxed by a learned potential and then loosely by DFT, which in a few left the potential's cell as it was.", "In our tests the cohesive energies of 22 transition metals missed by 0.4 eV per atom on average, and a compound carries its elements' errors in proportion.", "The states at the Fermi level are averaged over about 0.1 eV.", "A label such as Mg1 counts that element's sites, in the structure's order.", "The formation energy is relative to hcp Y (ferromagnetic in r²SCAN, unlike the real metal; the moments lower that metal by about 40 meV per Y atom), hcp Mg and grey Sn.", "Our list of phases has no other structure of this formula, so none was compared.", "r²SCAN puts grey tin, the reference for Sn, about 0.1 eV per atom too far below white tin, the metal (against the real difference in Mehl et al., arXiv:2010.07168). So a metal's formation energy can be about 0.1 eV too high for each Sn atom, as our fit to measured intermetallics also finds, with a wide scatter. That changes its energy above the hull only where elemental Sn is a competing phase."], "structure": {"cell": {"a": 14.36}, "sites": [["Y", "24e", 0.2887, 0, 0], ["Mg", "4a", 0, 0, 0], ["Mg", "24d", 0, 0.25, 0.25], ["Mg", "32f", 0.1221, 0.1221, 0.1221], ["Mg", "32f", 0.3327, 0.3327, 0.3327], ["Sn", "4b", 0.5, 0.5, 0.5]], "relaxed_in": "r²SCAN", "before_relaxation": {"source": "a guess, made by putting other elements into another crystal's structure, and relaxing or resizing it with learned potentials", "space_group": "Fm-3m", "cell": {"a": 14.369}, "sites": [["Y", "24e", 0.2893, 0, 0], ["Mg", "4a", 0, 0, 0], ["Mg", "24d", 0, 0.25, 0.25], ["Mg", "32f", 0.1207, 0.1207, 0.1207], ["Mg", "32f", 0.3306, 0.3306, 0.3306], ["Sn", "4b", 0.5, 0.5, 0.5]]}}, "values": {"formation_energy_eV_per_atom": -0.142, "energy_above_hull_meV_per_atom": 0, "cohesive_energy_eV_per_atom": 2.39, "band_gap_eV": 0.0, "states_at_fermi_level_per_eV_per_atom": 0.55, "unenhanced_sommerfeld_coefficient_mJ_per_K2_per_mol_of_atoms": 1.3, "density_g_per_cm3": 2.72, "volume_Å3_per_atom": 24.67, "magnetic_order": "none", "formation_energy_with_spin_orbit_eV_per_atom": -0.143, "band_gap_with_spin_orbit_eV": 0.0, "states_at_fermi_level_with_spin_orbit_per_eV_per_atom": 0.55, "dimensions_of_bonding": 3, "is_polar": false, "nearest_neighbours_Å": {"Mg–Mg": 2.93, "Y–Sn": 3.03}, "neighbours": {"Y": "1 Sn at 3.03 Å and 12 Mg (4 at 3.45, 4 at 3.46 and 4 at 3.63 Å)", "Mg1": "8 Mg at 3.04 Å [cube]", "Mg2": "8 Mg (4 at 2.93 and 4 at 3.13 Å) and 4 Y at 3.63 Å [icosahedron]", "Mg3": "10 Mg at 3.04 to 3.51 Å and 3 Y at 3.45 Å", "Mg4": "9 Mg (3 at 2.93, 3 at 3.16 and 3 at 3.36 Å) and 3 Y at 3.46 Å [icosahedron]", "Sn": "6 Y at 3.03 Å [octahedron]"}, "lowest_mixture_of_other_formulas": [{"formula": "Y2Mg7", "space_group": "Cmcm", "share_of_atoms": 0.65, "formation_energy_eV_per_atom": -0.092, "structure_is_by_analogy": true}, {"formula": "Mg", "share_of_atoms": 0.261}, {"formula": "Y5Sn3", "space_group": "P6_3/mcm", "share_of_atoms": 0.089, "formation_energy_eV_per_atom": -0.866, "structure_is_from": "the Materials Project"}], "energy_above_that_mixture_meV_per_atom": -6}, "notes_on_the_results": {"notes": ["The relaxed crystal is itself among the listed phases, one built by analogy with a form of Ce₆Mg₂₃Si.", "No lower state came from starting with parallel or opposed spins."]}, "run_times": {"relaxation_and_ground_state": ["The learned potential PET-MAD, first guess at the structure, which DFT may not use (30 atoms): 12 s on 4 vCPUs (Intel Xeon).", "r²SCAN single point, 2 runs (30 atoms): 17 s (4×4×4 k-mesh, light settings) and 27 s (16 k-points, spin-polarised) on 4 vCPUs.", "r²SCAN single point, 8 runs: from 9 s (30 atoms, 5×5×5 k-mesh) to 45 s (30 atoms, 4×4×4 k-mesh, spin-polarised, light settings) on 16 vCPUs, summing to 3.2 min.", "r²SCAN relaxation (30 atoms, 4×4×4 k-mesh, 5 steps): 13 s on 16 vCPUs (AMD EPYC).", "r²SCAN single point with band energies (30 atoms, 4×4×4 k-mesh, bands at 32 k-points): 16 s on 16 vCPUs (AMD EPYC).", "r²SCAN single point with density of states (30 atoms, 3×3×3 k-mesh, 6×6×6 k-mesh for the density of states): 10 s on 16 vCPUs (AMD EPYC).", "r²SCAN+SOC single point with density of states (30 atoms, 3×3×3 k-mesh, 6×6×6 k-mesh for the density of states): 25 s on 16 vCPUs (AMD EPYC).", "Together these used 73 vCPU-minutes."]}}